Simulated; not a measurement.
{"property": "adsorption energy", "adsorbate": "AlEt3", "adsorbate_name": "triethylaluminium", "adsorbate_formula": "C6H15Al", "surface": "bare bixbyite In₂O₃(111)", "series": ["Adsorption of compounds of Al on bare bixbyite In₂O₃(111), changing the ligands", "Adsorption of AlEt3 on bare oxides, changing the oxide", "Adsorption of AlEt3 on bixbyite In₂O₃(111), changing how the surface is ended"], "definition": "The energy of the slab with one adsorbate, less those of the relaxed clean slab and the free adsorbate, so that a negative one means binding. It has no zero-point, thermal or spin–orbit term.", "method": "Plane-wave PAW DFT, with a dipole correction and Gaussian smearing of 0.01 eV, extrapolated to none. r²SCAN+rVV10 relaxed the slabs at a cutoff of 570 eV with the Γ point. rev-vdW-DF2, RPBE-D3, HSE06-D3 and ωB97M-V are self-consistent single points on those structures, at 510 eV (570 for ωB97M-V). D3 is the dftd3 library's, with zero damping for RPBE and Becke–Johnson damping for HSE06. The free adsorbate is in a box, at Γ, relaxed from a conformer that the learned potential OrbMol chose. The DFT code's cutoffs are the middle of a smooth edge, and its single points have its search for lower electronic states. The slab's runs have no spin, and that with the adsorbate was tested for a magnetic state.", "slab": "The slab was cut from the bulk crystal, with 3 trilayers, of which the lowest is held. Its back is bare and relaxed. Its cell has 72 O and 48 In, and one adsorbate on one side, which is 0.56 per nm².", "search": "The learned potential PET-MAD with D3 and another learned potential proposed poses from 240 starts and 48 further moves. DFT took a few steps in 13 trials, and went on to relax 4. The search was for the whole molecule, and didn't look for its reactions, whose products may lie much lower. Starts were put in contact, so a barrier may lie between the gas and a structure here.", "known_errors": "Against 25 measured energies of small molecules on bare MgO, TiO₂ and ZnO, r²SCAN+rVV10 passed our check. It missed them by 0.12 eV on average (20% of their mean), always binding too strongly, and changes between like cases by 0.08 eV (23%). The other methods' errors in the energies were 9% in rev-vdW-DF2, 17% in RPBE-D3, 24% in HSE06-D3 and 19% in ωB97M-V. None of those adsorbates had Al, so this case counts as unchecked. In 76 adsorptions of molecules on silicon and, less often, its oxide and nitride, mostly weak ones, the mean differences from our values corrected to CCSD(T) were 8% (0.05 eV) for r²SCAN+rVV10, 10% for rev-vdW-DF2, 12% for ωB97M-V, 15% for RPBE-D3 and 17% for HSE06-D3. In 70 random cases, two searches that were at least as thorough as this one differed by over 0.05 eV in five (by up to 1.2 eV, or about 50%), and in a sixth only one of them found a minimum with the molecule whole. So a lower structure is missed in a few per cent or more. In 25 cases, 1.3 to 2 times the area moved the energy by 0.02 eV on average (1%), and 0.19 at most. In 27 cases on nine crystalline faces, a slab half as thick again moved it by 0.01 eV on average (1%) and 0.08 at most, but on rutile TiO₂(110) the thickness moved it by up to 0.3 eV (12%).", "notes": ["The energies count from a single molecule, but its vapour can be largely dimers or larger clusters, from which it would bind less strongly."], "doubts": ["Some of these results are doubtful; see the notes after them."], "adsorption_energy_eV": {"r²SCAN+rVV10": -2.61, "rev-vdW-DF2": -2.07, "RPBE-D3": -1.88, "HSE06-D3": -2.7, "ωB97M-V": -2.64}, "agreement": "The 5 functionals agree on the sign. They span 0.82 eV, or 31% of r²SCAN+rVV10's value.", "lower_product_from_another_start": {"about": "So in r²SCAN+rVV10 the whole adsorbate is at best metastable. The barrier to this wasn't calculated and may be high, and other products may lie lower.", "mesh": "This state may have a partly filled band, so it and the clean slab also had single points with a Γ-centred 3×3 mesh. Those raise its energy in r²SCAN+rVV10 by 0.87 eV (20% of the first value), and give the values here. A rise from filling a band belongs to this coverage, and would be smaller for a more dilute adsorbate.", "binding": "It is split into C4H10Al (bonded to the surface's O) and C2H5 (bonded to the surface's O). Within the adsorbate 1 Al–C bond opened. Within the slab 1 In–O bond opened.", "energy_from_the_same_zero_eV": {"r²SCAN+rVV10": -3.41, "rev-vdW-DF2": -3.58, "RPBE-D3": -3.13, "HSE06-D3": null, "ωB97M-V": null}, "why_null": {"HSE06-D3": "It was run only on the first mesh, which is too coarse for this state.", "ωB97M-V": "This state may have a partly filled band, which a hybrid with full exchange at long range doesn't suit."}, "the_same_on_the_first_mesh_which_is_too_coarse_eV": {"r²SCAN+rVV10": -4.29, "rev-vdW-DF2": -4.47, "RPBE-D3": -4.0, "HSE06-D3": -4.25, "ωB97M-V": null}}, "log10_of_the_desorption_rate_per_s": {"about": "Only an estimate, which takes the binding energy for the barrier. Its prefactor of 1e16 per second is assumed, and could be off by two or three powers of ten. Each 0.1 eV of error in the energy is about another, and r²SCAN+rVV10 mostly binds too strongly, so the true rate is probably higher, and may lie outside the range. A reaction may come first.", "150 °C": {"r²SCAN+rVV10": -15, "range_over_the_functionals": [-16, -6]}, "300 °C": {"r²SCAN+rVV10": -7, "range_over_the_functionals": [-8, -1]}}, "in_r²SCAN+rVV10": {"geometry": {"about": "A bond here is a distance within 0.4 Å of the sum of two covalent radii, or 0.3 Å with H.", "binding": "Its Al is bonded to 1 O of the surface; 1 of its C is bonded to 1 In of the surface.", "bonds_to_the_surface": {"adsorbate Al (which had bonds to 3 C) to surface O (which had bonds to 3 In)": {"ang": [1.82], "bond_index_ICOBI": [0.51]}, "adsorbate C (which had bonds to 1 C, 2 H and 1 Al) to surface In (which had bonds to 5 O)": {"ang": [2.5], "bond_index_ICOBI": [0.31]}}, "height_of_its_lowest_C_over_the_outermost_O_ang": 1.19, "its_most_changed_bonds_free_and_adsorbed_ang": {"Al–C": [[1.963, 2.127], [1.963, 2.026], [1.963, 1.959]], "C–H": [[1.098, 1.11], [1.092, 1.1], [1.099, 1.107], [1.092, 1.098]]}, "angles_free_and_adsorbed_deg": {"at its bonded Al": [[119.9, 120.0, 120.1], [106.5, 107.0, 117.6]]}, "largest_move_in_the_slab_but_for_H_ang": {"O": 0.18}, "shortest_distance_to_its_periodic_images_ang": 8.12}, "parts_of_the_energy_eV": {"straining_the_slab": 0.4, "straining_the_adsorbate": 1.05, "joining_the_two_in_those_shapes": -4.06}, "rVV10's_term_within_the_whole_eV": -0.66, "bader_charges_e": {"net_on_the_adsorbate's_atoms": 0.2, "at_its_closest_bonds_before_and_after": {"adsorbate Al (which had bonds to 3 C)": [2.32, 2.42], "surface O (which had bonds to 3 In)": [-1.23, -1.45], "adsorbate C (which had bonds to 1 C, 2 H and 1 Al)": [-0.7, -0.64], "surface In (which had bonds to 5 O)": [1.89, 1.88]}}, "dipole_of_the_free_adsorbate_debye": 0.01, "shift_of_the_vacuum_level_on_adsorption_eV": -0.12, "other_relaxed_structures_on_the_first_mesh": [{"binding": "Its Al is bonded to 1 O of the surface; 1 of its C is bonded to 1 In of the surface.", "closest_bonds": ["adsorbate Al (which had bonds to 3 C) to surface O (which had bonds to 3 In), 1.82 Å", "adsorbate C (which had bonds to 1 C, 2 H and 1 Al) to surface In (which had bonds to 5 O), 2.48 Å"], "energy_from_the_same_zero_eV": -2.49}], "structure": {"about": "In Å, from the slab's nearest atom, with z along the outward normal.", "cell_ang": [[14.324, 0.0, 0.0], [-7.162, 12.405, 0.0], [0.0, 0.0, 29.0]], "adsorbate": ["Al 0.32 0.55 1.71", "C -0.29 3.48 2.23", "C -0.94 2.09 2.07", "H -1.01 4.30 2.24", "H 0.27 3.54 3.16", "H 0.44 3.68 1.44", "H -1.83 2.20 1.41", "H -1.44 1.83 3.02", "C 3.44 0.37 1.88", "C 2.29 1.35 1.65", "H 3.95 0.13 0.94", "H 4.21 0.76 2.56", "H 3.09 -0.58 2.29", "H 1.91 1.66 2.64", "H 2.69 2.31 1.30", "C -1.05 -1.44 3.34", "C 0.36 -0.92 3.00", "H -1.68 -0.65 3.76", "H -1.55 -1.82 2.45", "H -1.03 -2.25 4.07", "H 0.96 -1.75 2.61", "H 0.87 -0.61 3.92"], "nearest_atoms_of_the_slab": ["O 0.00 0.00 0.00", "In -1.61 1.20 -0.68", "In 1.79 1.15 -0.79", "In 0.28 4.72 -0.87", "O -1.37 -2.67 0.06", "O 3.68 2.05 -1.07", "O 5.28 -0.71 -1.17", "O 0.14 2.61 -0.99", "O 2.11 -2.93 0.45", "In 5.77 1.33 -0.68", "In 3.84 -2.19 -0.51", "O -3.11 2.59 -1.19", "O 2.35 -0.86 -1.35", "O -3.32 0.05 -0.04", "In 4.16 4.18 -0.91", "In 0.53 -2.01 -0.69", "O 0.17 6.65 -0.06", "In -3.32 -2.05 -0.41", "O 2.41 5.31 -0.90", "In -3.65 4.56 -0.51", "O 5.87 3.31 -0.04", "O -3.40 6.42 0.46", "In -4.94 1.40 -0.42", "O 7.57 0.35 -0.02", "O 5.71 -3.09 0.10", "O -1.78 5.15 -1.39"]}}, "orbital_levels_from_the_vacuum_eV": {"about": "A thin slab's edges differ from a thick crystal's, and may be those of either face. An empty level within 1.2 eV of the vacuum is left out.", "r²SCAN+rVV10": {"clean_slab_over_the_whole_zone": {"highest_filled": -6.5, "lowest_empty": -5.09}, "free_adsorbate": {"highest_filled": -5.91}, "with_the_adsorbate_on_the_mesh": {"highest_filled": -6.06, "lowest_empty": -4.92, "shares_of_those_on_the_adsorbate": [0.94, 0.03]}}, "HSE06": {"clean_slab_over_the_whole_zone": {"highest_filled": -7.18, "lowest_empty": -4.79}, "free_adsorbate": {"highest_filled": -6.54}, "with_the_adsorbate_on_the_mesh": {"highest_filled": -6.65, "lowest_empty": -4.65, "shares_of_those_on_the_adsorbate": [0.94, 0.02]}}}, "notes_on_the_results": {"doubts": ["In the product from another start the highest filled level lies on the slab, and in HSE06 is 1.9 eV above that of the clean one, when both are counted from the vacuum on the slab's far side. That is close to the clean one's gap on the relaxations' mesh (2.4 eV), given that a transfer of charge also shifts the bands. So electrons have probably gone into the slab's conduction band. That energy may then depend more than usual on the coverage and the functional, and a self-trapped state, which could be lower, wasn't searched for."]}, "runs_below": "They are those on the slab with its adsorbate, and any that ran out of memory. The references' had like inputs, and are left out with their warnings. The first steps were stopped after six on purpose, which the DFT code can call a failure.", "run_times": ["relaxations with a learned potential, and not DFT (142 atoms): 63 s on one shared H100.", "search for poses with the learned potential PET-MAD-S 1.6.0 and D3 (142 atoms): 1,703 s on 16 vCPUs (AMD EPYC).", "r²SCAN+rVV10 first steps from several poses in the DFT code, 4 runs (142 atoms): 424 to 1,411 s each on 8 vCPUs (AMD EPYC, Intel Xeon).", "r²SCAN+rVV10 relaxation, 4 runs (142 atoms): 560 to 1,965 s each on 8 vCPUs (AMD EPYC, Intel Xeon).", "r²SCAN+rVV10 single point, 4 runs (142 atoms): 157 to 549 s each on 16 vCPUs (AMD EPYC, Intel Xeon).", "rev-vdW-DF2 and RPBE single points, 2 runs (142 atoms): 86 to 142 s each on 8 vCPUs (Intel Xeon).", "HSE06 single point, 2 runs (142 atoms): 736 to 1,163 s each on 8 vCPUs (Intel Xeon).", "run in the DFT code that needed more memory, 2 runs: 992 to 1,295 s each on 8 vCPUs (Intel Xeon).", "ωB97M-V single point, 2 runs (142 atoms): 1,861 to 3,283 s each on 16 vCPUs (Intel Xeon).", "rev-vdW-DF2 single point (142 atoms): 158 s on 16 vCPUs (Intel Xeon).", "RPBE single point (142 atoms): 118 s on 16 vCPUs (Intel Xeon)."]}